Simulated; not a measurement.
{"material": "amorphous Zr₅₅Si₃₇La₈ oxynitride with 21% N", "nominal_atomic_percent": {"La": 2.88, "N": 13.43, "O": 50.52, "Si": 13.34, "Zr": 19.83}, "how_its_cells_were_made": "The learned potential PET-MAD-S 1.6 cooled 6 melts of about 98 atoms (starting temperature 3700 to 4100 K) at 82 to 90 K/ps, with its pressure corrected to DFT's, to 45% of their starting temperature, and then to 300 K in a few ps. VASP, in r²SCAN+rVV10 without spin, then relaxed each glass's atoms and volume at 0 K. Springs kept the hot anions from pairing. So fast a quench leaves more disorder than a real glass has, and the composition may really crystallise or unmix.", "cell": "Number 2 of 6. One cell's values scatter about the glass's.", "atoms_in_the_cell": {"La": 3, "N": 13, "O": 49, "Si": 13, "Zr": 19}, "structure": {"method": "A learned potential's quench, last relaxed in r²SCAN+rVV10 by our DFT code.", "cubic_cell_side_angstrom": 10.651, "positions_angstrom": {"La": [[6.97, 1.61, 6.5], [0.53, 2.46, 5.9], [3.62, 3.79, 4.06]], "N": [[9.45, 3.88, 9.99], [4.32, 8.32, 7.15], [3.49, 5.84, 7.67], [9.5, 1.04, 9.94], [6.73, 7.45, 1.21], [0.32, 9.83, 8.22], [8.61, 8.92, 9.47], [8.18, 5.08, 1.81], [1.83, 7.09, 10.33], [3.06, 0.66, 6.28], [2.64, 3.32, 6.75], [8.92, 3.36, 6.71], [2.56, 4.0, 9.56]], "O": [[10.18, 6.91, 3.64], [10.11, 0.57, 2.11], [7.29, 2.56, 9.06], [1.72, 8.81, 5.4], [8.67, 9.13, 2.5], [6.86, 9.84, 6.14], [1.29, 2.95, 1.14], [0.76, 4.96, 7.79], [0.58, 1.87, 8.24], [9.19, 5.78, 5.86], [2.04, 0.44, 0.74], [3.19, 1.23, 8.77], [9.51, 3.81, 4.05], [2.33, 5.4, 2.75], [0.16, 5.33, 1.29], [4.66, 1.6, 0.37], [7.43, 5.36, 8.37], [9.02, 0.53, 7.25], [5.04, 2.69, 7.61], [3.89, 6.55, 0.8], [7.15, 4.35, 4.76], [5.59, 10.52, 8.15], [8.18, 1.4, 4.16], [4.07, 9.66, 4.4], [8.08, 2.21, 1.04], [5.14, 1.59, 5.01], [9.59, 8.92, 5.44], [3.91, 3.91, 1.56], [5.98, 3.85, 0.23], [5.88, 2.77, 2.61], [0.14, 9.03, 0.48], [3.14, 1.29, 3.47], [5.5, 5.99, 9.69], [5.52, 8.52, 9.84], [7.22, 7.03, 4.29], [3.03, 9.29, 9.43], [0.48, 0.66, 4.41], [5.44, 5.86, 5.96], [9.25, 6.43, 10.21], [1.21, 5.61, 5.22], [1.48, 7.67, 7.62], [5.34, 5.48, 3.33], [4.35, 9.42, 1.13], [2.25, 8.5, 2.84], [6.78, 10.2, 0.67], [9.61, 7.21, 7.68], [1.37, 3.17, 3.78], [3.54, 7.09, 4.87], [6.88, 7.99, 7.65]], "Si": [[5.79, 9.17, 7.21], [5.09, 2.86, 1.2], [8.71, 4.34, 5.39], [6.28, 5.78, 4.59], [9.36, 5.08, 0.54], [4.12, 6.79, 6.39], [2.91, 8.51, 4.32], [2.37, 4.56, 7.91], [5.87, 8.86, 0.82], [8.56, 2.45, 10.12], [3.54, 1.99, 7.29], [3.89, 0.6, 4.76], [10.16, 0.63, 8.45]], "Zr": [[0.52, 5.13, 3.42], [1.67, 2.16, 10.01], [3.73, 7.21, 9.31], [8.64, 9.11, 7.23], [7.87, 2.99, 2.79], [2.21, 5.17, 0.72], [5.93, 4.13, 8.84], [0.1, 7.93, 9.32], [9.42, 4.9, 8.04], [9.41, 10.47, 3.92], [4.56, 10.62, 9.9], [2.23, 9.58, 7.37], [0.23, 7.19, 5.9], [8.4, 7.15, 2.73], [7.35, 7.25, 9.51], [5.59, 5.68, 1.27], [2.15, 8.94, 0.9], [1.3, 1.43, 2.53], [8.92, 10.1, 0.55]]}}, "density": {"method": "The volume that VASP's r²SCAN+rVV10 gave after the learned potential's quench.", "known_error": "It was 4% from the measured density (root mean square) in 45 oxide glasses and dense films.", "g_per_cm3": 4.78}, "thermal_conductivity": {"method": "Calculated by the harmonic theory of Allen and Feldman, in r²SCAN+rVV10 without spin, by our plane-wave PAW DFT code. That relaxed the cell's atoms again at its volume, to 0.003 eV/Å, and found its force constants by perturbation theory, at 500 eV and Γ. They were interpolated to 4×4×4 wavevectors, with the long-ranged forces of the Born charges. A mode's diffusivity sums its couplings to the others by the heat flux, and we gave that sum's delta function a Gaussian's standard deviation of 1.3 meV, which is four spacings of the lower half of the modes. The modes have Bose–Einstein statistics, and the structure is frozen at every temperature. Anharmonicity, the long free paths of sound waves, any electrons' heat and a film's interfaces are left out.", "known_error": "It usually reads low, and it failed its check on films. For about 55 bulk oxide glasses at room temperature, it gave a median 0.8 of the measured value, and 0.65 to 1.1 for eight in ten. About a quarter of those were measured as diffusivities, which we multiplied by our own heat capacities. For 19 oxide and nitride films the median was 0.8 too, but that range was 0.5 to 1.6, and it predicted the changes between one laboratory's films no better than assuming none. In–Zn and In–Ga–Zn oxides read 0.45 to 0.75, and no oxide of Hf or Zr could be checked. Other temperatures are nearly unchecked, and the cold values can be much lower still, as Si₃N₄'s was at 100 K.", "at_300_k_w_per_m_k": 0.879, "along_x_y_and_z_at_300_k_w_per_m_k": [0.848, 0.889, 0.9], "by_temperature_w_per_m_k": {"100 K": 0.418, "150 K": 0.594, "200 K": 0.722, "250 K": 0.813, "300 K": 0.879, "400 K": 0.963, "500 K": 1.01, "600 K": 1.04}}, "dielectric_response": {"method": "Perturbation theory in r²SCAN+rVV10 by our DFT code, on a shifted 2×2×2 mesh, with the ions' part from the harmonic modes at Γ. One soft mode can dominate that part in a cell.", "known_error": "These weren't themselves checked against measurements. In 356 oxide cells both constants were a median 2% above those of a method in VASP, whose static constant erred by about 25% against measured oxides. That one was 1.6 to 1.8 times too high for five of nine films with much La or Zr, and only 0.4 to 0.6 of the four highest measured constants, those of Nb₂O₅, SrTa₂O₆, LaLuO₃ and a bismuth borate.", "electronic_dielectric_constant": 4.43, "static_dielectric_constant": 18.0, "mean_born_charges_e": {"La": 4.34, "N": -2.75, "O": -2.34, "Si": 3.42, "Zr": 4.89}}, "run_times": ["r²SCAN+rVV10 relaxation, perturbation theory with a field and Allen–Feldman sums in our DFT code (97 atoms): 541 s on 16 vCPUs (AMD EPYC)."]}